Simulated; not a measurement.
{"formula": "TaMnSi", "space_group": "Amm2", "property": "relaxed structure and formation energy", "method": {"name": "r²SCAN", "program": "dft", "known_error": "On magnetic metals in our tests, it missed measured formation enthalpies by 0.08 eV per atom and volumes by 2% on average. Its competing phases and elements may have used one too. Put on one zero, their energies agreed within 0.13 meV per atom in nine of ten, but about one magnetic run in fifty ended in another state."}, "notes": ["A learned potential took the relaxation's first steps, and DFT finished it. No distortion of lower symmetry was looked for, except any that an order of spins or orbitals brings, so the crystal may be unstable against one.", "The values with spin–orbit coupling rest on a further run, with no atom moved and the spins started along c. All the others leave it out.", "The hull is built from a list of measured and predicted phases of these elements, in the same method. Most of those were relaxed by a learned potential and then loosely by DFT, which in a few left the potential's cell as it was.", "In our tests the cohesive energies of 22 transition metals missed by 0.4 eV per atom on average, and a compound carries its elements' errors in proportion.", "The states at the Fermi level are averaged over about 0.1 eV.", "A label such as Ta1 counts that element's sites, in the structure's order.", "The formation energy is relative to bcc Ta, antiferromagnetic δ-Mn (lower in r²SCAN than its usual form) and diamond Si.", "A non-collinear magnetic order, of which none was calculated, may be lower.", "r²SCAN can give a metal moments that are too large, or that the real one lacks, and can choose the wrong order."], "structure": {"cell": {"a": 3.516, "b": 11.162, "c": 6.441}, "sites": [["Ta", "2a", 0, 0, 0], ["Ta", "4d", 0, 0.2049, 0.3804], ["Mn", "2b", 0.5, 0, 0.3368], ["Mn", "4e", 0.5, 0.1253, 0.7103], ["Si", "2a", 0, 0, 0.5883], ["Si", "4e", 0.5, 0.1669, 0.0848]], "relaxed_in": "r²SCAN", "before_relaxation": {"source": "a calculated one from the Materials Project", "space_group": "Ima2", "cell": {"a": 7.051, "b": 10.992, "c": 6.398}, "sites": [["Ta", "4b", 0.25, 0.0013, 0], ["Ta", "4b", 0.25, 0.2193, 0.3615], ["Ta", "4b", 0.25, 0.6979, 0.8828], ["Mn", "4a", 0, 0, 0.34], ["Mn", "8c", 0.031, 0.6228, 0.2086], ["Si", "4b", 0.25, 0.0241, 0.5907], ["Si", "8c", 0.0055, 0.6674, 0.5831]]}}, "values": {"formation_energy_eV_per_atom": -0.556, "energy_above_hull_meV_per_atom": 24, "cohesive_energy_eV_per_atom": 5.84, "band_gap_eV": 0.0, "states_at_fermi_level_per_eV_per_atom": 0.5, "unenhanced_sommerfeld_coefficient_mJ_per_K2_per_mol_of_atoms": 1.18, "density_g_per_cm3": 10.4, "volume_Å3_per_atom": 14.04, "magnetic_order": "antiferromagnetic", "kind_of_order_is_decided_in_this_method": true, "net_moment_μB_per_formula_unit": 0.0, "formation_energy_with_spin_orbit_eV_per_atom": -0.556, "band_gap_with_spin_orbit_eV": 0.0, "states_at_fermi_level_with_spin_orbit_per_eV_per_atom": 0.51, "dimensions_of_bonding": 3, "is_polar": false, "nearest_neighbours_Å": {"Mn–Si": 2.38, "Ta–Si": 2.62}, "neighbours": {"Ta1": "5 Si (4 at 2.62 and 1 at 2.65 Å), 6 Mn (2 at 2.79 and 4 at 2.92 Å) and 4 Ta (2 at 3.35 and 2 at 3.38 Å)", "Ta2": "5 Si (2 at 2.62, 2 at 2.63 and 1 at 2.65 Å), 6 Mn (2 at 2.81 and 4 at 2.90 Å) and 4 Ta (1 at 3.35, 2 at 3.37 and 1 at 3.38 Å)", "Mn1": "4 Si (2 at 2.39 and 2 at 2.47 Å), 2 Mn at 2.78 Å and 6 Ta (2 at 2.79 and 4 at 2.90 Å)", "Mn2": "4 Si (2 at 2.38 and 2 at 2.46 Å), 2 Mn at 2.78 and 2.80 Å and 6 Ta (2 at 2.81, 2 at 2.90 and 2 at 2.92 Å)", "Si1": "6 Mn (4 at 2.38 and 2 at 2.39 Å) and 3 Ta at 2.65 Å", "Si2": "3 Mn (2 at 2.46 and 1 at 2.47 Å) and 6 Ta (4 at 2.62 and 2 at 2.63 Å)"}, "shortest_distances_of_other_pairs_Å": {"Si–Si": 3.52}, "lowest_mixture_of_other_formulas": [{"formula": "Ta5Si3", "space_group": "I4/mcm", "share_of_atoms": 0.533, "formation_energy_eV_per_atom": -0.669, "structure_is_from": "the Materials Project"}, {"formula": "Mn3Si", "space_group": "I4/mmm", "share_of_atoms": 0.333, "formation_energy_eV_per_atom": -0.283, "structure_is_from": "our own calculations"}, {"formula": "Mn5Si3", "space_group": "P6_3/mcm", "share_of_atoms": 0.133, "formation_energy_eV_per_atom": -0.378, "structure_is_from": "the Materials Project"}], "energy_above_that_mixture_meV_per_atom": -55}, "notes_on_the_results": {"notes": ["The crystal's structure is within 0.1 Å of space group P-62m.", "The crystal's relaxation began in space group Ima2 with 18 atoms in the primitive cell, and ended within 0.03 Å of the higher symmetry of space group Amm2.", "The crystal lies 24 meV per atom above another structure of this formula, one built by analogy with a form of TaFeSi, in space group Pnma. That structure has a formation energy of −0.581 eV per atom and 13.9 Å³ per atom, and is listed with 12 atoms in its primitive cell. On its own mesh of k-points, that structure's gap is zero in r²SCAN."]}, "run_times": {"relaxation_and_ground_state": ["r²SCAN single point, 23 runs: from 20 s (18 atoms, 48 k-points, spin-polarised) to 6.3 min (18 atoms, 180 k-points, spin-polarised, light settings) on 4 vCPUs, summing to 37 min.", "r²SCAN single point (36 atoms, 200 k-points, spin-polarised): 79 s on 16 vCPUs (Intel Xeon).", "r²SCAN relaxation, 6 runs (18 atoms): from 96 s (144 k-points, 9 steps) to 4.7 min (144 k-points, spin-polarised, 6 steps) on 4 vCPUs, summing to 16 min.", "r²SCAN relaxation, 2 runs (18 atoms, spin-polarised): 5 s (384 k-points, 4 steps) and 6 s (400 k-points, 3 steps) on one H100 GPU.", "r²SCAN relaxation (36 atoms, 90 k-points, spin-polarised, 7 steps): 88 s on 16 vCPUs (AMD EPYC).", "r²SCAN single point with band energies (18 atoms, 360 k-points, bands at 183 k-points, spin-polarised): 5 s on one H100 GPU.", "r²SCAN single point with density of states (18 atoms, 72 k-points, 576-point k-mesh for the density of states, spin-polarised): 4.7 min on 4 vCPUs (AMD EPYC 7R43).", "r²SCAN+SOC single point with density of states (18 atoms, 72 k-points, 576-point k-mesh for the density of states): 4.1 min on 16 vCPUs (AMD EPYC).", "Together these used 5.7 vCPU-hours and 16 s of an H100."]}}